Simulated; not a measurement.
{"series": "A molecule breaks one of a surface atom's bonds (the etchant: Cl₂; the proton's relay: none; the atom's end groups: F; the atom's bonds to the solid: 3; the kind of bond: one to the solid)", "what_changes": "the surface and its site", "about": "These values are gathered from the members' own records, and the series may have further members that aren't given here. A pair of members is compared in the methods that have both. The methods disagree on it if two put it in opposite orders, each by more than any stated margin, and it's otherwise too close to tell if one is within that margin. Signs are counted likewise. A percentage is null where the mean size is within the margin. Agreement between methods doesn't show that they're right.", "quantities": [{"quantity": "the barrier from the lowest earlier minimum on the surface to the saddle, in eV", "methods_and_checks": [{"for": ["Ge(100)-(2×1), with one F on each dimer atom; site 1; (*Ge)₂(*GeF)GeF; bond to *GeF (a dimer bond)", "Si(100)-(2×1), with one F on each dimer atom; site 1; (*Si)₂(*SiF)SiF; bond to *SiF (a dimer bond)", "amorphous SiO₂ with 1.4 free OH per nm²; site 1; (*O)₃SiF; bond to *O (a back bond)", "amorphous SiO₂ with 4.1 OH per nm²; site 1; (*O)₃SiF; bond to *O (a back bond)", "amorphous SiO₂ with 4.1 OH per nm²; site 3; (*O)₃SiF; bond to *O (a back bond)", "α-cristobalite SiO₂(101) with 4.9 F per nm²; site 1; (*O)₃SiF; bond to *O (a back bond)", "α-cristobalite SiO₂(101) with 4.9 NH₂ per nm²; site 1; (*O)₃SiF; bond to *O (a back bond)", "α-cristobalite SiO₂(101) with 4.9 single silanols per nm²; site 1; (*O)₃SiF; bond to *O (a back bond)", "α-quartz SiO₂(10-10) with 7.6 vicinal silanols per nm²; site 1; (*O)₃SiF; bond to *O (a back bond)"], "about": "Plane-wave PAW DFT on slabs in VASP 6.6.1, with no zero-point terms. A learned potential proposed the structures, r²SCAN+rVV10 converged them, and any other method is a single point on those. Where 17 saddles from the same search were set against experiments, mostly for small molecules on silicon and metals, r²SCAN+rVV10's energy from the gas was off by 0.38 eV on average (70% of their mean size), and too low in 16. Against seven measured activation energies of eliminations from silanes, halodisilanes and germanes in the gas, r²SCAN+rVV10 with zero-point terms was off by 0.18 eV on average (8%), and missed our mark on the changes between like reactions (0.28 eV off, or about 100% of their mean size). On those molecules ωB97M-V (7%) and CCSD(T) (5%) met our marks. The highest step of one atom's removal didn't predict the measured activation energies of eight whole etches of Si and SiO₂, and missed our mark. Three of those, all by halogens or their atoms, had a stage for which no path to a stable product was found, and the other five were off by 0.8 eV on average (about 80%). These checks, and any counts of repeated searches, are from calculations in our DFT code, another code. The quickest 26 of 28 steps that were searched afresh in both codes had the same sort of outcome, though in one a search found only a part of the path. Their r²SCAN+rVV10 barriers and other energies differed by a mean 0.018 eV (under 2%), and by at most 0.05 eV but for two reaction energies (0.13 and 0.28 eV), whose searches probably found different products. The other 2 weren't compared. RPBE has no dispersion term, so can put a state that dispersion binds, as it does a large adsorbed molecule, far too high. The methods' agreement is therefore also counted without it. A value “on a cluster” is a hybrid's on the slab, corrected to the named method on a cluster that is cut from it, and so isn't independent of that hybrid's."}, {"for": ["Si(110), with one F on each top Si atom; site 1; (*Si)(*SiF)₂SiF; bond to *SiF (a chain bond)", "amorphous SiO₂ with 1.4 free OH per nm²; site 2; (*O)₃SiF; bond to *O (a back bond)"], "about": "Plane-wave PAW DFT on slabs in VASP 6.6.1, with no zero-point terms. A learned potential proposed the structures, r²SCAN+rVV10 converged them, and any other method is a single point on those. Where 17 saddles from the same search were set against experiments, mostly for small molecules on silicon and metals, r²SCAN+rVV10's energy from the gas was off by 0.38 eV on average (70% of their mean size), and too low in 16. Against seven measured activation energies of eliminations from silanes, halodisilanes and germanes in the gas, r²SCAN+rVV10 with zero-point terms was off by 0.18 eV on average (8%), and missed our mark on the changes between like reactions (0.28 eV off, or about 100% of their mean size). On those molecules ωB97M-V (7%) and CCSD(T) (5%) met our marks. The highest step of one atom's removal didn't predict the measured activation energies of eight whole etches of Si and SiO₂, and missed our mark. Three of those, all by halogens or their atoms, had a stage for which no path to a stable product was found, and the other five were off by 0.8 eV on average (about 80%). These checks, and any counts of repeated searches, are from calculations in our DFT code, another code. The quickest 26 of 28 steps that were searched afresh in both codes had the same sort of outcome, though in one a search found only a part of the path. Their r²SCAN+rVV10 barriers and other energies differed by a mean 0.018 eV (under 2%), and by at most 0.05 eV but for two reaction energies (0.13 and 0.28 eV), whose searches probably found different products. The other 2 weren't compared. RPBE has no dispersion term, so can put a state that dispersion binds, as it does a large adsorbed molecule, far too high. The methods' agreement is therefore also counted without it."}], "members": [{"member": "Ge(100)-(2×1), with one F on each dimer atom; site 1; (*Ge)₂(*GeF)GeF; bond to *GeF (a dimer bond)", "note": "Its own record lists a doubt. Its path was found by leading the etchant in along one line, and a free one may react elsewhere first. Its molecule's second half binds only later, and may well land elsewhere.", "r²SCAN+rVV10": 0.24, "HSE06-D3(BJ)": 0.42, "rev-vdW-DF2": 0.12, "RPBE": 0.33, "ωB97M-V on a cluster": 0.75}, {"member": "Si(100)-(2×1), with one F on each dimer atom; site 1; (*Si)₂(*SiF)SiF; bond to *SiF (a dimer bond)", "note": "Its own record lists a doubt. Its path was found by leading the etchant in along one line, and a free one may react elsewhere first. Its molecule's second half binds only later, and may well land elsewhere.", "r²SCAN+rVV10": 0.34, "HSE06-D3(BJ)": 0.54, "rev-vdW-DF2": 0.25, "RPBE": 0.53, "ωB97M-V on a cluster": 0.8}, {"member": "Si(110), with one F on each top Si atom; site 1; (*Si)(*SiF)₂SiF; bond to *SiF (a chain bond)", "note": "No path was found. A search for the etchant's first reaction there has a record of its own."}, {"member": "amorphous SiO₂ with 1.4 free OH per nm²; site 1; (*O)₃SiF; bond to *O (a back bond)", "note": "Its value was withheld."}, {"member": "amorphous SiO₂ with 1.4 free OH per nm²; site 2; (*O)₃SiF; bond to *O (a back bond)", "note": "Its own record lists a doubt.", "r²SCAN+rVV10": 3.44, "HSE06-D3(BJ)": 3.82, "rev-vdW-DF2": 3.27, "RPBE": 3.36}, {"member": "amorphous SiO₂ with 4.1 OH per nm²; site 1; (*O)₃SiF; bond to *O (a back bond)", "note": "Its own record lists a doubt. It counts from a form of the surface 0.25 eV below the prepared one.", "r²SCAN+rVV10": 3.23, "CCSD(T) on a cluster": 3.85, "HSE06-D3(BJ)": 3.49, "rev-vdW-DF2": 2.99, "RPBE": 2.96, "ωB97M-V on a cluster": 3.83}, {"member": "amorphous SiO₂ with 4.1 OH per nm²; site 3; (*O)₃SiF; bond to *O (a back bond)", "note": "Its own record lists a doubt.", "r²SCAN+rVV10": 3.05, "HSE06-D3(BJ)": 3.41, "rev-vdW-DF2": 2.99, "RPBE": 3.15}, {"member": "α-cristobalite SiO₂(101) with 4.9 F per nm²; site 1; (*O)₃SiF; bond to *O (a back bond)", "note": "Its value was withheld."}, {"member": "α-cristobalite SiO₂(101) with 4.9 NH₂ per nm²; site 1; (*O)₃SiF; bond to *O (a back bond)", "note": "Its own record lists a doubt.", "r²SCAN+rVV10": 3.11, "CCSD(T) on a cluster": 3.71, "HSE06-D3(BJ)": 3.27, "rev-vdW-DF2": 3.0, "RPBE": 3.34, "ωB97M-V on a cluster": 3.57}, {"member": "α-cristobalite SiO₂(101) with 4.9 single silanols per nm²; site 1; (*O)₃SiF; bond to *O (a back bond)", "note": "Its own record lists a doubt.", "r²SCAN+rVV10": 3.36, "HSE06-D3(BJ)": 3.76, "rev-vdW-DF2": 3.24, "RPBE": 3.65}, {"member": "α-quartz SiO₂(10-10) with 7.6 vicinal silanols per nm²; site 1; (*O)₃SiF; bond to *O (a back bond)", "note": "Its own record lists a doubt.", "r²SCAN+rVV10": 3.73, "HSE06-D3(BJ)": 4.17, "rev-vdW-DF2": 3.6, "RPBE": 4.21}], "agreement": {"margin": 0.03, "all methods but RPBE and ωB97M-V on a cluster and CCSD(T) on a cluster": {"on_each_member's_sign": {"agree": 8, "disagree": 0}, "on_each_pair's_order": {"agree": 24, "disagree": 1, "too_close_to_tell": 3}}, "all methods": {"on_each_member's_sign": {"agree": 8, "disagree": 0}, "on_each_pair's_order": {"agree": 23, "disagree": 4, "too_close_to_tell": 1}}, "HSE06-D3(BJ) against r²SCAN+rVV10": {"on_each_member's_sign": {"agree": 8, "disagree": 0}, "on_each_pair's_order": {"agree": 27, "disagree": 1}, "mean_difference": 0.298, "mean_absolute_difference_as_percent_of_the_mean_size": 11.6, "mean_absolute_difference_in_changes_between_members_as_percent_of_their_mean_size": 9.0}, "rev-vdW-DF2 against r²SCAN+rVV10": {"on_each_member's_sign": {"agree": 8, "disagree": 0}, "on_each_pair's_order": {"agree": 24, "disagree": 0, "too_close_to_tell": 4}, "mean_difference": -0.13, "mean_absolute_difference_as_percent_of_the_mean_size": 5.1, "mean_absolute_difference_in_changes_between_members_as_percent_of_their_mean_size": 4.2}, "RPBE against r²SCAN+rVV10": {"on_each_member's_sign": {"agree": 8, "disagree": 0}, "on_each_pair's_order": {"agree": 24, "disagree": 3, "too_close_to_tell": 1}, "mean_difference": 0.129, "mean_absolute_difference_as_percent_of_the_mean_size": 8.4, "mean_absolute_difference_in_changes_between_members_as_percent_of_their_mean_size": 18.6}, "ωB97M-V on a cluster against r²SCAN+rVV10": {"on_each_member's_sign": {"agree": 4, "disagree": 0}, "on_each_pair's_order": {"agree": 6, "disagree": 0}, "mean_difference": 0.508, "mean_absolute_difference_as_percent_of_the_mean_size": 29.3, "mean_absolute_difference_in_changes_between_members_as_percent_of_their_mean_size": 4.0}, "CCSD(T) on a cluster against r²SCAN+rVV10": {"on_each_member's_sign": {"agree": 2, "disagree": 0}, "on_each_pair's_order": {"agree": 1, "disagree": 0}, "mean_difference": 0.61, "mean_absolute_difference_as_percent_of_the_mean_size": 19.2, "mean_absolute_difference_in_changes_between_members_as_percent_of_their_mean_size": 16.7}}}, {"quantity": "the largest rise on the whole way from the reactants to the products, any desorption included, in eV", "methods_and_checks": [{"for": ["Ge(100)-(2×1), with one F on each dimer atom; site 1; (*Ge)₂(*GeF)GeF; bond to *GeF (a dimer bond)", "Si(100)-(2×1), with one F on each dimer atom; site 1; (*Si)₂(*SiF)SiF; bond to *SiF (a dimer bond)", "amorphous SiO₂ with 1.4 free OH per nm²; site 1; (*O)₃SiF; bond to *O (a back bond)", "amorphous SiO₂ with 4.1 OH per nm²; site 1; (*O)₃SiF; bond to *O (a back bond)", "amorphous SiO₂ with 4.1 OH per nm²; site 3; (*O)₃SiF; bond to *O (a back bond)", "α-cristobalite SiO₂(101) with 4.9 F per nm²; site 1; (*O)₃SiF; bond to *O (a back bond)", "α-cristobalite SiO₂(101) with 4.9 NH₂ per nm²; site 1; (*O)₃SiF; bond to *O (a back bond)", "α-cristobalite SiO₂(101) with 4.9 single silanols per nm²; site 1; (*O)₃SiF; bond to *O (a back bond)", "α-quartz SiO₂(10-10) with 7.6 vicinal silanols per nm²; site 1; (*O)₃SiF; bond to *O (a back bond)"], "about": "Plane-wave PAW DFT on slabs in VASP 6.6.1, with no zero-point terms. A learned potential proposed the structures, r²SCAN+rVV10 converged them, and any other method is a single point on those. Where 17 saddles from the same search were set against experiments, mostly for small molecules on silicon and metals, r²SCAN+rVV10's energy from the gas was off by 0.38 eV on average (70% of their mean size), and too low in 16. Against seven measured activation energies of eliminations from silanes, halodisilanes and germanes in the gas, r²SCAN+rVV10 with zero-point terms was off by 0.18 eV on average (8%), and missed our mark on the changes between like reactions (0.28 eV off, or about 100% of their mean size). On those molecules ωB97M-V (7%) and CCSD(T) (5%) met our marks. The highest step of one atom's removal didn't predict the measured activation energies of eight whole etches of Si and SiO₂, and missed our mark. Three of those, all by halogens or their atoms, had a stage for which no path to a stable product was found, and the other five were off by 0.8 eV on average (about 80%). These checks, and any counts of repeated searches, are from calculations in our DFT code, another code. The quickest 26 of 28 steps that were searched afresh in both codes had the same sort of outcome, though in one a search found only a part of the path. Their r²SCAN+rVV10 barriers and other energies differed by a mean 0.018 eV (under 2%), and by at most 0.05 eV but for two reaction energies (0.13 and 0.28 eV), whose searches probably found different products. The other 2 weren't compared. RPBE has no dispersion term, so can put a state that dispersion binds, as it does a large adsorbed molecule, far too high. The methods' agreement is therefore also counted without it. A value “on a cluster” is a hybrid's on the slab, corrected to the named method on a cluster that is cut from it, and so isn't independent of that hybrid's."}, {"for": ["Si(110), with one F on each top Si atom; site 1; (*Si)(*SiF)₂SiF; bond to *SiF (a chain bond)", "amorphous SiO₂ with 1.4 free OH per nm²; site 2; (*O)₃SiF; bond to *O (a back bond)"], "about": "Plane-wave PAW DFT on slabs in VASP 6.6.1, with no zero-point terms. A learned potential proposed the structures, r²SCAN+rVV10 converged them, and any other method is a single point on those. Where 17 saddles from the same search were set against experiments, mostly for small molecules on silicon and metals, r²SCAN+rVV10's energy from the gas was off by 0.38 eV on average (70% of their mean size), and too low in 16. Against seven measured activation energies of eliminations from silanes, halodisilanes and germanes in the gas, r²SCAN+rVV10 with zero-point terms was off by 0.18 eV on average (8%), and missed our mark on the changes between like reactions (0.28 eV off, or about 100% of their mean size). On those molecules ωB97M-V (7%) and CCSD(T) (5%) met our marks. The highest step of one atom's removal didn't predict the measured activation energies of eight whole etches of Si and SiO₂, and missed our mark. Three of those, all by halogens or their atoms, had a stage for which no path to a stable product was found, and the other five were off by 0.8 eV on average (about 80%). These checks, and any counts of repeated searches, are from calculations in our DFT code, another code. The quickest 26 of 28 steps that were searched afresh in both codes had the same sort of outcome, though in one a search found only a part of the path. Their r²SCAN+rVV10 barriers and other energies differed by a mean 0.018 eV (under 2%), and by at most 0.05 eV but for two reaction energies (0.13 and 0.28 eV), whose searches probably found different products. The other 2 weren't compared. RPBE has no dispersion term, so can put a state that dispersion binds, as it does a large adsorbed molecule, far too high. The methods' agreement is therefore also counted without it."}], "members": [{"member": "Ge(100)-(2×1), with one F on each dimer atom; site 1; (*Ge)₂(*GeF)GeF; bond to *GeF (a dimer bond)", "note": "Its own record lists a doubt. Its path was found by leading the etchant in along one line, and a free one may react elsewhere first. Its molecule's second half binds only later, and may well land elsewhere.", "r²SCAN+rVV10": 0.24, "HSE06-D3(BJ)": 0.42, "rev-vdW-DF2": 0.12, "RPBE": 0.5, "ωB97M-V on a cluster": 0.75}, {"member": "Si(100)-(2×1), with one F on each dimer atom; site 1; (*Si)₂(*SiF)SiF; bond to *SiF (a dimer bond)", "note": "Its own record lists a doubt. Its path was found by leading the etchant in along one line, and a free one may react elsewhere first. Its molecule's second half binds only later, and may well land elsewhere.", "r²SCAN+rVV10": 0.34, "HSE06-D3(BJ)": 0.54, "rev-vdW-DF2": 0.25, "RPBE": 0.71, "ωB97M-V on a cluster": 0.8}, {"member": "Si(110), with one F on each top Si atom; site 1; (*Si)(*SiF)₂SiF; bond to *SiF (a chain bond)", "note": "No path was found. A search for the etchant's first reaction there has a record of its own."}, {"member": "amorphous SiO₂ with 1.4 free OH per nm²; site 1; (*O)₃SiF; bond to *O (a back bond)", "note": "Its value was withheld."}, {"member": "amorphous SiO₂ with 1.4 free OH per nm²; site 2; (*O)₃SiF; bond to *O (a back bond)", "note": "Its own record lists a doubt.", "r²SCAN+rVV10": 3.44, "HSE06-D3(BJ)": 3.82, "rev-vdW-DF2": 3.27, "RPBE": 3.49}, {"member": "amorphous SiO₂ with 4.1 OH per nm²; site 1; (*O)₃SiF; bond to *O (a back bond)", "note": "Its own record lists a doubt. It counts from a form of the surface 0.25 eV below the prepared one.", "r²SCAN+rVV10": 3.23, "CCSD(T) on a cluster": 3.85, "HSE06-D3(BJ)": 3.49, "rev-vdW-DF2": 2.99, "RPBE": 3.13, "ωB97M-V on a cluster": 3.83}, {"member": "amorphous SiO₂ with 4.1 OH per nm²; site 3; (*O)₃SiF; bond to *O (a back bond)", "note": "Its own record lists a doubt.", "r²SCAN+rVV10": 3.05, "HSE06-D3(BJ)": 3.41, "rev-vdW-DF2": 2.99, "RPBE": 3.19}, {"member": "α-cristobalite SiO₂(101) with 4.9 F per nm²; site 1; (*O)₃SiF; bond to *O (a back bond)", "note": "Its value was withheld."}, {"member": "α-cristobalite SiO₂(101) with 4.9 NH₂ per nm²; site 1; (*O)₃SiF; bond to *O (a back bond)", "note": "Its own record lists a doubt.", "r²SCAN+rVV10": 3.11, "CCSD(T) on a cluster": 3.71, "HSE06-D3(BJ)": 3.27, "rev-vdW-DF2": 3.0, "RPBE": 3.34, "ωB97M-V on a cluster": 3.57}, {"member": "α-cristobalite SiO₂(101) with 4.9 single silanols per nm²; site 1; (*O)₃SiF; bond to *O (a back bond)", "note": "Its own record lists a doubt.", "r²SCAN+rVV10": 3.36, "HSE06-D3(BJ)": 3.76, "rev-vdW-DF2": 3.24, "RPBE": 3.73}, {"member": "α-quartz SiO₂(10-10) with 7.6 vicinal silanols per nm²; site 1; (*O)₃SiF; bond to *O (a back bond)", "note": "Its own record lists a doubt.", "r²SCAN+rVV10": 3.73, "HSE06-D3(BJ)": 4.17, "rev-vdW-DF2": 3.6, "RPBE": 4.29}], "agreement": {"margin": 0.03, "all methods but RPBE and ωB97M-V on a cluster and CCSD(T) on a cluster": {"on_each_member's_sign": {"agree": 8, "disagree": 0}, "on_each_pair's_order": {"agree": 24, "disagree": 1, "too_close_to_tell": 3}}, "all methods": {"on_each_member's_sign": {"agree": 8, "disagree": 0}, "on_each_pair's_order": {"agree": 24, "disagree": 4}}, "HSE06-D3(BJ) against r²SCAN+rVV10": {"on_each_member's_sign": {"agree": 8, "disagree": 0}, "on_each_pair's_order": {"agree": 27, "disagree": 1}, "mean_difference": 0.298, "mean_absolute_difference_as_percent_of_the_mean_size": 11.6, "mean_absolute_difference_in_changes_between_members_as_percent_of_their_mean_size": 9.0}, "rev-vdW-DF2 against r²SCAN+rVV10": {"on_each_member's_sign": {"agree": 8, "disagree": 0}, "on_each_pair's_order": {"agree": 24, "disagree": 0, "too_close_to_tell": 4}, "mean_difference": -0.13, "mean_absolute_difference_as_percent_of_the_mean_size": 5.1, "mean_absolute_difference_in_changes_between_members_as_percent_of_their_mean_size": 4.2}, "RPBE against r²SCAN+rVV10": {"on_each_member's_sign": {"agree": 8, "disagree": 0}, "on_each_pair's_order": {"agree": 25, "disagree": 3}, "mean_difference": 0.235, "mean_absolute_difference_as_percent_of_the_mean_size": 10.1, "mean_absolute_difference_in_changes_between_members_as_percent_of_their_mean_size": 16.9}, "ωB97M-V on a cluster against r²SCAN+rVV10": {"on_each_member's_sign": {"agree": 4, "disagree": 0}, "on_each_pair's_order": {"agree": 6, "disagree": 0}, "mean_difference": 0.508, "mean_absolute_difference_as_percent_of_the_mean_size": 29.3, "mean_absolute_difference_in_changes_between_members_as_percent_of_their_mean_size": 4.0}, "CCSD(T) on a cluster against r²SCAN+rVV10": {"on_each_member's_sign": {"agree": 2, "disagree": 0}, "on_each_pair's_order": {"agree": 1, "disagree": 0}, "mean_difference": 0.61, "mean_absolute_difference_as_percent_of_the_mean_size": 19.2, "mean_absolute_difference_in_changes_between_members_as_percent_of_their_mean_size": 16.7}}}, {"quantity": "the saddle's energy from the gas, in eV", "methods_and_checks": [{"for": ["Ge(100)-(2×1), with one F on each dimer atom; site 1; (*Ge)₂(*GeF)GeF; bond to *GeF (a dimer bond)", "Si(100)-(2×1), with one F on each dimer atom; site 1; (*Si)₂(*SiF)SiF; bond to *SiF (a dimer bond)", "amorphous SiO₂ with 1.4 free OH per nm²; site 1; (*O)₃SiF; bond to *O (a back bond)", "amorphous SiO₂ with 4.1 OH per nm²; site 1; (*O)₃SiF; bond to *O (a back bond)", "amorphous SiO₂ with 4.1 OH per nm²; site 3; (*O)₃SiF; bond to *O (a back bond)", "α-cristobalite SiO₂(101) with 4.9 F per nm²; site 1; (*O)₃SiF; bond to *O (a back bond)", "α-cristobalite SiO₂(101) with 4.9 NH₂ per nm²; site 1; (*O)₃SiF; bond to *O (a back bond)", "α-cristobalite SiO₂(101) with 4.9 single silanols per nm²; site 1; (*O)₃SiF; bond to *O (a back bond)", "α-quartz SiO₂(10-10) with 7.6 vicinal silanols per nm²; site 1; (*O)₃SiF; bond to *O (a back bond)"], "about": "Plane-wave PAW DFT on slabs in VASP 6.6.1, with no zero-point terms. A learned potential proposed the structures, r²SCAN+rVV10 converged them, and any other method is a single point on those. Where 17 saddles from the same search were set against experiments, mostly for small molecules on silicon and metals, r²SCAN+rVV10's energy from the gas was off by 0.38 eV on average (70% of their mean size), and too low in 16. Against seven measured activation energies of eliminations from silanes, halodisilanes and germanes in the gas, r²SCAN+rVV10 with zero-point terms was off by 0.18 eV on average (8%), and missed our mark on the changes between like reactions (0.28 eV off, or about 100% of their mean size). On those molecules ωB97M-V (7%) and CCSD(T) (5%) met our marks. The highest step of one atom's removal didn't predict the measured activation energies of eight whole etches of Si and SiO₂, and missed our mark. Three of those, all by halogens or their atoms, had a stage for which no path to a stable product was found, and the other five were off by 0.8 eV on average (about 80%). These checks, and any counts of repeated searches, are from calculations in our DFT code, another code. The quickest 26 of 28 steps that were searched afresh in both codes had the same sort of outcome, though in one a search found only a part of the path. Their r²SCAN+rVV10 barriers and other energies differed by a mean 0.018 eV (under 2%), and by at most 0.05 eV but for two reaction energies (0.13 and 0.28 eV), whose searches probably found different products. The other 2 weren't compared. RPBE has no dispersion term, so can put a state that dispersion binds, as it does a large adsorbed molecule, far too high. The methods' agreement is therefore also counted without it. A value “on a cluster” is a hybrid's on the slab, corrected to the named method on a cluster that is cut from it, and so isn't independent of that hybrid's."}, {"for": ["Si(110), with one F on each top Si atom; site 1; (*Si)(*SiF)₂SiF; bond to *SiF (a chain bond)", "amorphous SiO₂ with 1.4 free OH per nm²; site 2; (*O)₃SiF; bond to *O (a back bond)"], "about": "Plane-wave PAW DFT on slabs in VASP 6.6.1, with no zero-point terms. A learned potential proposed the structures, r²SCAN+rVV10 converged them, and any other method is a single point on those. Where 17 saddles from the same search were set against experiments, mostly for small molecules on silicon and metals, r²SCAN+rVV10's energy from the gas was off by 0.38 eV on average (70% of their mean size), and too low in 16. Against seven measured activation energies of eliminations from silanes, halodisilanes and germanes in the gas, r²SCAN+rVV10 with zero-point terms was off by 0.18 eV on average (8%), and missed our mark on the changes between like reactions (0.28 eV off, or about 100% of their mean size). On those molecules ωB97M-V (7%) and CCSD(T) (5%) met our marks. The highest step of one atom's removal didn't predict the measured activation energies of eight whole etches of Si and SiO₂, and missed our mark. Three of those, all by halogens or their atoms, had a stage for which no path to a stable product was found, and the other five were off by 0.8 eV on average (about 80%). These checks, and any counts of repeated searches, are from calculations in our DFT code, another code. The quickest 26 of 28 steps that were searched afresh in both codes had the same sort of outcome, though in one a search found only a part of the path. Their r²SCAN+rVV10 barriers and other energies differed by a mean 0.018 eV (under 2%), and by at most 0.05 eV but for two reaction energies (0.13 and 0.28 eV), whose searches probably found different products. The other 2 weren't compared. RPBE has no dispersion term, so can put a state that dispersion binds, as it does a large adsorbed molecule, far too high. The methods' agreement is therefore also counted without it."}], "members": [{"member": "Ge(100)-(2×1), with one F on each dimer atom; site 1; (*Ge)₂(*GeF)GeF; bond to *GeF (a dimer bond)", "note": "Its own record lists a doubt. Its path was found by leading the etchant in along one line, and a free one may react elsewhere first. Its molecule's second half binds only later, and may well land elsewhere.", "r²SCAN+rVV10": -0.02, "HSE06-D3(BJ)": 0.21, "rev-vdW-DF2": -0.09, "RPBE": 0.5, "ωB97M-V on a cluster": 0.55}, {"member": "Si(100)-(2×1), with one F on each dimer atom; site 1; (*Si)₂(*SiF)SiF; bond to *SiF (a dimer bond)", "note": "Its own record lists a doubt. Its path was found by leading the etchant in along one line, and a free one may react elsewhere first. Its molecule's second half binds only later, and may well land elsewhere.", "r²SCAN+rVV10": 0.11, "HSE06-D3(BJ)": 0.33, "rev-vdW-DF2": 0.06, "RPBE": 0.71, "ωB97M-V on a cluster": 0.6}, {"member": "Si(110), with one F on each top Si atom; site 1; (*Si)(*SiF)₂SiF; bond to *SiF (a chain bond)", "note": "No path was found. A search for the etchant's first reaction there has a record of its own."}, {"member": "amorphous SiO₂ with 1.4 free OH per nm²; site 1; (*O)₃SiF; bond to *O (a back bond)", "note": "Its value was withheld."}, {"member": "amorphous SiO₂ with 1.4 free OH per nm²; site 2; (*O)₃SiF; bond to *O (a back bond)", "note": "Its own record lists a doubt.", "r²SCAN+rVV10": 3.08, "HSE06-D3(BJ)": 3.43, "rev-vdW-DF2": 2.93, "RPBE": 3.49}, {"member": "amorphous SiO₂ with 4.1 OH per nm²; site 1; (*O)₃SiF; bond to *O (a back bond)", "note": "Its own record lists a doubt. It counts from a form of the surface 0.25 eV below the prepared one.", "r²SCAN+rVV10": 2.79, "CCSD(T) on a cluster": 3.41, "HSE06-D3(BJ)": 3.04, "rev-vdW-DF2": 2.58, "RPBE": 3.13, "ωB97M-V on a cluster": 3.38}, {"member": "amorphous SiO₂ with 4.1 OH per nm²; site 3; (*O)₃SiF; bond to *O (a back bond)", "note": "Its own record lists a doubt.", "r²SCAN+rVV10": 2.6, "HSE06-D3(BJ)": 2.98, "rev-vdW-DF2": 2.56, "RPBE": 3.19}, {"member": "α-cristobalite SiO₂(101) with 4.9 F per nm²; site 1; (*O)₃SiF; bond to *O (a back bond)", "note": "Its value was withheld."}, {"member": "α-cristobalite SiO₂(101) with 4.9 NH₂ per nm²; site 1; (*O)₃SiF; bond to *O (a back bond)", "note": "Its own record lists a doubt.", "r²SCAN+rVV10": 2.53, "CCSD(T) on a cluster": 3.19, "HSE06-D3(BJ)": 2.8, "rev-vdW-DF2": 2.39, "RPBE": 3.15, "ωB97M-V on a cluster": 3.1}, {"member": "α-cristobalite SiO₂(101) with 4.9 single silanols per nm²; site 1; (*O)₃SiF; bond to *O (a back bond)", "note": "Its own record lists a doubt.", "r²SCAN+rVV10": 2.97, "HSE06-D3(BJ)": 3.41, "rev-vdW-DF2": 2.88, "RPBE": 3.73}, {"member": "α-quartz SiO₂(10-10) with 7.6 vicinal silanols per nm²; site 1; (*O)₃SiF; bond to *O (a back bond)", "note": "Its own record lists a doubt.", "r²SCAN+rVV10": 3.36, "HSE06-D3(BJ)": 3.85, "rev-vdW-DF2": 3.27, "RPBE": 4.29}], "agreement": {"margin": 0.03, "all methods but RPBE and ωB97M-V on a cluster and CCSD(T) on a cluster": {"on_each_member's_sign": {"agree": 7, "disagree": 1}, "on_each_pair's_order": {"agree": 26, "disagree": 0, "too_close_to_tell": 2}}, "all methods": {"on_each_member's_sign": {"agree": 7, "disagree": 1}, "on_each_pair's_order": {"agree": 25, "disagree": 2, "too_close_to_tell": 1}}, "HSE06-D3(BJ) against r²SCAN+rVV10": {"on_each_member's_sign": {"agree": 7, "disagree": 0, "too_close_to_tell": 1}, "on_each_pair's_order": {"agree": 27, "disagree": 0, "too_close_to_tell": 1}, "mean_difference": 0.329, "mean_absolute_difference_as_percent_of_the_mean_size": 15.1, "mean_absolute_difference_in_changes_between_members_as_percent_of_their_mean_size": 8.5}, "rev-vdW-DF2 against r²SCAN+rVV10": {"on_each_member's_sign": {"agree": 7, "disagree": 0, "too_close_to_tell": 1}, "on_each_pair's_order": {"agree": 27, "disagree": 0, "too_close_to_tell": 1}, "mean_difference": -0.105, "mean_absolute_difference_as_percent_of_the_mean_size": 4.8, "mean_absolute_difference_in_changes_between_members_as_percent_of_their_mean_size": 4.7}, "RPBE against r²SCAN+rVV10": {"on_each_member's_sign": {"agree": 7, "disagree": 0, "too_close_to_tell": 1}, "on_each_pair's_order": {"agree": 25, "disagree": 2, "too_close_to_tell": 1}, "mean_difference": 0.596, "mean_absolute_difference_as_percent_of_the_mean_size": 27.3, "mean_absolute_difference_in_changes_between_members_as_percent_of_their_mean_size": 15.5}, "ωB97M-V on a cluster against r²SCAN+rVV10": {"on_each_member's_sign": {"agree": 3, "disagree": 0, "too_close_to_tell": 1}, "on_each_pair's_order": {"agree": 6, "disagree": 0}, "mean_difference": 0.555, "mean_absolute_difference_as_percent_of_the_mean_size": 40.7, "mean_absolute_difference_in_changes_between_members_as_percent_of_their_mean_size": 2.8}, "CCSD(T) on a cluster against r²SCAN+rVV10": {"on_each_member's_sign": {"agree": 2, "disagree": 0}, "on_each_pair's_order": {"agree": 1, "disagree": 0}, "mean_difference": 0.64, "mean_absolute_difference_as_percent_of_the_mean_size": 24.1, "mean_absolute_difference_in_changes_between_members_as_percent_of_their_mean_size": 15.4}}}, {"quantity": "the adsorption energy, in eV", "methods_and_checks": [{"for": ["Ge(100)-(2×1), with one F on each dimer atom; site 1; (*Ge)₂(*GeF)GeF; bond to *GeF (a dimer bond)", "Si(100)-(2×1), with one F on each dimer atom; site 1; (*Si)₂(*SiF)SiF; bond to *SiF (a dimer bond)", "amorphous SiO₂ with 1.4 free OH per nm²; site 1; (*O)₃SiF; bond to *O (a back bond)", "amorphous SiO₂ with 4.1 OH per nm²; site 1; (*O)₃SiF; bond to *O (a back bond)", "amorphous SiO₂ with 4.1 OH per nm²; site 3; (*O)₃SiF; bond to *O (a back bond)", "α-cristobalite SiO₂(101) with 4.9 F per nm²; site 1; (*O)₃SiF; bond to *O (a back bond)", "α-cristobalite SiO₂(101) with 4.9 NH₂ per nm²; site 1; (*O)₃SiF; bond to *O (a back bond)", "α-cristobalite SiO₂(101) with 4.9 single silanols per nm²; site 1; (*O)₃SiF; bond to *O (a back bond)", "α-quartz SiO₂(10-10) with 7.6 vicinal silanols per nm²; site 1; (*O)₃SiF; bond to *O (a back bond)"], "about": "Plane-wave PAW DFT on slabs in VASP 6.6.1, with no zero-point terms. A learned potential proposed the structures, r²SCAN+rVV10 converged them, and any other method is a single point on those. Where 17 saddles from the same search were set against experiments, mostly for small molecules on silicon and metals, r²SCAN+rVV10's energy from the gas was off by 0.38 eV on average (70% of their mean size), and too low in 16. Against seven measured activation energies of eliminations from silanes, halodisilanes and germanes in the gas, r²SCAN+rVV10 with zero-point terms was off by 0.18 eV on average (8%), and missed our mark on the changes between like reactions (0.28 eV off, or about 100% of their mean size). On those molecules ωB97M-V (7%) and CCSD(T) (5%) met our marks. The highest step of one atom's removal didn't predict the measured activation energies of eight whole etches of Si and SiO₂, and missed our mark. Three of those, all by halogens or their atoms, had a stage for which no path to a stable product was found, and the other five were off by 0.8 eV on average (about 80%). These checks, and any counts of repeated searches, are from calculations in our DFT code, another code. The quickest 26 of 28 steps that were searched afresh in both codes had the same sort of outcome, though in one a search found only a part of the path. Their r²SCAN+rVV10 barriers and other energies differed by a mean 0.018 eV (under 2%), and by at most 0.05 eV but for two reaction energies (0.13 and 0.28 eV), whose searches probably found different products. The other 2 weren't compared. RPBE has no dispersion term, so can put a state that dispersion binds, as it does a large adsorbed molecule, far too high. The methods' agreement is therefore also counted without it. A value “on a cluster” is a hybrid's on the slab, corrected to the named method on a cluster that is cut from it, and so isn't independent of that hybrid's."}, {"for": ["Si(110), with one F on each top Si atom; site 1; (*Si)(*SiF)₂SiF; bond to *SiF (a chain bond)", "amorphous SiO₂ with 1.4 free OH per nm²; site 2; (*O)₃SiF; bond to *O (a back bond)"], "about": "Plane-wave PAW DFT on slabs in VASP 6.6.1, with no zero-point terms. A learned potential proposed the structures, r²SCAN+rVV10 converged them, and any other method is a single point on those. Where 17 saddles from the same search were set against experiments, mostly for small molecules on silicon and metals, r²SCAN+rVV10's energy from the gas was off by 0.38 eV on average (70% of their mean size), and too low in 16. Against seven measured activation energies of eliminations from silanes, halodisilanes and germanes in the gas, r²SCAN+rVV10 with zero-point terms was off by 0.18 eV on average (8%), and missed our mark on the changes between like reactions (0.28 eV off, or about 100% of their mean size). On those molecules ωB97M-V (7%) and CCSD(T) (5%) met our marks. The highest step of one atom's removal didn't predict the measured activation energies of eight whole etches of Si and SiO₂, and missed our mark. Three of those, all by halogens or their atoms, had a stage for which no path to a stable product was found, and the other five were off by 0.8 eV on average (about 80%). These checks, and any counts of repeated searches, are from calculations in our DFT code, another code. The quickest 26 of 28 steps that were searched afresh in both codes had the same sort of outcome, though in one a search found only a part of the path. Their r²SCAN+rVV10 barriers and other energies differed by a mean 0.018 eV (under 2%), and by at most 0.05 eV but for two reaction energies (0.13 and 0.28 eV), whose searches probably found different products. The other 2 weren't compared. RPBE has no dispersion term, so can put a state that dispersion binds, as it does a large adsorbed molecule, far too high. The methods' agreement is therefore also counted without it."}], "members": [{"member": "Ge(100)-(2×1), with one F on each dimer atom; site 1; (*Ge)₂(*GeF)GeF; bond to *GeF (a dimer bond)", "note": "Its own record lists a doubt.", "r²SCAN+rVV10": -0.26, "HSE06-D3(BJ)": -0.21, "rev-vdW-DF2": -0.21, "RPBE": 0.17, "ωB97M-V on a cluster": -0.2}, {"member": "Si(100)-(2×1), with one F on each dimer atom; site 1; (*Si)₂(*SiF)SiF; bond to *SiF (a dimer bond)", "note": "Its own record lists a doubt.", "r²SCAN+rVV10": -0.23, "HSE06-D3(BJ)": -0.21, "rev-vdW-DF2": -0.19, "RPBE": 0.18, "ωB97M-V on a cluster": -0.2}, {"member": "Si(110), with one F on each top Si atom; site 1; (*Si)(*SiF)₂SiF; bond to *SiF (a chain bond)", "note": "Its own record lists a doubt. A search for the etchant's first reaction there has a record of its own.", "r²SCAN+rVV10": -0.28, "HSE06-D3(BJ)": -0.22, "rev-vdW-DF2": -0.23, "RPBE": 0.22}, {"member": "amorphous SiO₂ with 1.4 free OH per nm²; site 1; (*O)₃SiF; bond to *O (a back bond)", "note": "Its own record lists a doubt.", "r²SCAN+rVV10": -0.37, "CCSD(T) on a cluster": -0.35, "HSE06-D3(BJ)": -0.37, "rev-vdW-DF2": -0.34, "RPBE": 0.09, "ωB97M-V on a cluster": -0.35}, {"member": "amorphous SiO₂ with 1.4 free OH per nm²; site 2; (*O)₃SiF; bond to *O (a back bond)", "note": "Its own record lists a doubt.", "r²SCAN+rVV10": -0.36, "HSE06-D3(BJ)": -0.39, "rev-vdW-DF2": -0.34, "RPBE": 0.13}, {"member": "amorphous SiO₂ with 4.1 OH per nm²; site 1; (*O)₃SiF; bond to *O (a back bond)", "note": "Its own record lists a doubt. It counts from a form of the surface 0.25 eV below the prepared one.", "r²SCAN+rVV10": -0.44, "CCSD(T) on a cluster": -0.44, "HSE06-D3(BJ)": -0.45, "rev-vdW-DF2": -0.41, "RPBE": 0.17, "ωB97M-V on a cluster": -0.44}, {"member": "amorphous SiO₂ with 4.1 OH per nm²; site 3; (*O)₃SiF; bond to *O (a back bond)", "note": "Its own record lists a doubt.", "r²SCAN+rVV10": -0.44, "CCSD(T) on a cluster": -0.42, "HSE06-D3(BJ)": -0.44, "rev-vdW-DF2": -0.43, "RPBE": 0.04, "ωB97M-V on a cluster": -0.44}, {"member": "α-cristobalite SiO₂(101) with 4.9 F per nm²; site 1; (*O)₃SiF; bond to *O (a back bond)", "note": "Its own record lists a doubt.", "r²SCAN+rVV10": -0.28, "CCSD(T) on a cluster": -0.24, "HSE06-D3(BJ)": -0.25, "rev-vdW-DF2": -0.23, "RPBE": 0.19, "ωB97M-V on a cluster": -0.25}, {"member": "α-cristobalite SiO₂(101) with 4.9 NH₂ per nm²; site 1; (*O)₃SiF; bond to *O (a back bond)", "note": "Its own record lists a doubt.", "r²SCAN+rVV10": -0.58, "CCSD(T) on a cluster": -0.52, "HSE06-D3(BJ)": -0.47, "rev-vdW-DF2": -0.61, "RPBE": -0.19, "ωB97M-V on a cluster": -0.47}, {"member": "α-cristobalite SiO₂(101) with 4.9 single silanols per nm²; site 1; (*O)₃SiF; bond to *O (a back bond)", "note": "Its own record lists a doubt.", "r²SCAN+rVV10": -0.39, "CCSD(T) on a cluster": -0.35, "HSE06-D3(BJ)": -0.35, "rev-vdW-DF2": -0.36, "RPBE": 0.08, "ωB97M-V on a cluster": -0.35}, {"member": "α-quartz SiO₂(10-10) with 7.6 vicinal silanols per nm²; site 1; (*O)₃SiF; bond to *O (a back bond)", "note": "Its own record lists a doubt.", "r²SCAN+rVV10": -0.36, "CCSD(T) on a cluster": -0.32, "HSE06-D3(BJ)": -0.32, "rev-vdW-DF2": -0.33, "RPBE": 0.07, "ωB97M-V on a cluster": -0.32}], "agreement": {"margin": 0.03, "all methods but RPBE and ωB97M-V on a cluster and CCSD(T) on a cluster": {"on_each_member's_sign": {"agree": 11, "disagree": 0}, "on_each_pair's_order": {"agree": 41, "disagree": 0, "too_close_to_tell": 14}}, "all methods": {"on_each_member's_sign": {"agree": 1, "disagree": 10}, "on_each_pair's_order": {"agree": 32, "disagree": 7, "too_close_to_tell": 16}}, "HSE06-D3(BJ) against r²SCAN+rVV10": {"on_each_member's_sign": {"agree": 11, "disagree": 0}, "on_each_pair's_order": {"agree": 41, "disagree": 0, "too_close_to_tell": 14}, "mean_difference": 0.0282, "mean_absolute_difference_as_percent_of_the_mean_size": 9.8, "mean_absolute_difference_in_changes_between_members_as_percent_of_their_mean_size": 38.7}, "rev-vdW-DF2 against r²SCAN+rVV10": {"on_each_member's_sign": {"agree": 11, "disagree": 0}, "on_each_pair's_order": {"agree": 44, "disagree": 0, "too_close_to_tell": 11}, "mean_difference": 0.0282, "mean_absolute_difference_as_percent_of_the_mean_size": 9.3, "mean_absolute_difference_in_changes_between_members_as_percent_of_their_mean_size": 21.1}, "RPBE against r²SCAN+rVV10": {"on_each_member's_sign": {"agree": 1, "disagree": 10}, "on_each_pair's_order": {"agree": 34, "disagree": 5, "too_close_to_tell": 16}, "mean_difference": 0.467, "mean_absolute_difference_as_percent_of_the_mean_size": 128.8, "mean_absolute_difference_in_changes_between_members_as_percent_of_their_mean_size": 55.0}, "ωB97M-V on a cluster against r²SCAN+rVV10": {"on_each_member's_sign": {"agree": 9, "disagree": 0}, "on_each_pair's_order": {"agree": 28, "disagree": 0, "too_close_to_tell": 8}, "mean_difference": 0.0367, "mean_absolute_difference_as_percent_of_the_mean_size": 9.9, "mean_absolute_difference_in_changes_between_members_as_percent_of_their_mean_size": 29.3}, "CCSD(T) on a cluster against r²SCAN+rVV10": {"on_each_member's_sign": {"agree": 7, "disagree": 0}, "on_each_pair's_order": {"agree": 17, "disagree": 0, "too_close_to_tell": 4}, "mean_difference": 0.0314, "mean_absolute_difference_as_percent_of_the_mean_size": 7.7, "mean_absolute_difference_in_changes_between_members_as_percent_of_their_mean_size": 21.2}}}, {"quantity": "the reaction energy, in eV", "methods_and_checks": [{"for": ["Ge(100)-(2×1), with one F on each dimer atom; site 1; (*Ge)₂(*GeF)GeF; bond to *GeF (a dimer bond)", "Si(100)-(2×1), with one F on each dimer atom; site 1; (*Si)₂(*SiF)SiF; bond to *SiF (a dimer bond)", "amorphous SiO₂ with 1.4 free OH per nm²; site 1; (*O)₃SiF; bond to *O (a back bond)", "amorphous SiO₂ with 4.1 OH per nm²; site 1; (*O)₃SiF; bond to *O (a back bond)", "amorphous SiO₂ with 4.1 OH per nm²; site 3; (*O)₃SiF; bond to *O (a back bond)", "α-cristobalite SiO₂(101) with 4.9 F per nm²; site 1; (*O)₃SiF; bond to *O (a back bond)", "α-cristobalite SiO₂(101) with 4.9 NH₂ per nm²; site 1; (*O)₃SiF; bond to *O (a back bond)", "α-cristobalite SiO₂(101) with 4.9 single silanols per nm²; site 1; (*O)₃SiF; bond to *O (a back bond)", "α-quartz SiO₂(10-10) with 7.6 vicinal silanols per nm²; site 1; (*O)₃SiF; bond to *O (a back bond)"], "about": "Plane-wave PAW DFT on slabs in VASP 6.6.1, with no zero-point terms. A learned potential proposed the structures, r²SCAN+rVV10 converged them, and any other method is a single point on those. Where 17 saddles from the same search were set against experiments, mostly for small molecules on silicon and metals, r²SCAN+rVV10's energy from the gas was off by 0.38 eV on average (70% of their mean size), and too low in 16. Against seven measured activation energies of eliminations from silanes, halodisilanes and germanes in the gas, r²SCAN+rVV10 with zero-point terms was off by 0.18 eV on average (8%), and missed our mark on the changes between like reactions (0.28 eV off, or about 100% of their mean size). On those molecules ωB97M-V (7%) and CCSD(T) (5%) met our marks. The highest step of one atom's removal didn't predict the measured activation energies of eight whole etches of Si and SiO₂, and missed our mark. Three of those, all by halogens or their atoms, had a stage for which no path to a stable product was found, and the other five were off by 0.8 eV on average (about 80%). These checks, and any counts of repeated searches, are from calculations in our DFT code, another code. The quickest 26 of 28 steps that were searched afresh in both codes had the same sort of outcome, though in one a search found only a part of the path. Their r²SCAN+rVV10 barriers and other energies differed by a mean 0.018 eV (under 2%), and by at most 0.05 eV but for two reaction energies (0.13 and 0.28 eV), whose searches probably found different products. The other 2 weren't compared. RPBE has no dispersion term, so can put a state that dispersion binds, as it does a large adsorbed molecule, far too high. The methods' agreement is therefore also counted without it. A value “on a cluster” is a hybrid's on the slab, corrected to the named method on a cluster that is cut from it, and so isn't independent of that hybrid's."}, {"for": ["Si(110), with one F on each top Si atom; site 1; (*Si)(*SiF)₂SiF; bond to *SiF (a chain bond)", "amorphous SiO₂ with 1.4 free OH per nm²; site 2; (*O)₃SiF; bond to *O (a back bond)"], "about": "Plane-wave PAW DFT on slabs in VASP 6.6.1, with no zero-point terms. A learned potential proposed the structures, r²SCAN+rVV10 converged them, and any other method is a single point on those. Where 17 saddles from the same search were set against experiments, mostly for small molecules on silicon and metals, r²SCAN+rVV10's energy from the gas was off by 0.38 eV on average (70% of their mean size), and too low in 16. Against seven measured activation energies of eliminations from silanes, halodisilanes and germanes in the gas, r²SCAN+rVV10 with zero-point terms was off by 0.18 eV on average (8%), and missed our mark on the changes between like reactions (0.28 eV off, or about 100% of their mean size). On those molecules ωB97M-V (7%) and CCSD(T) (5%) met our marks. The highest step of one atom's removal didn't predict the measured activation energies of eight whole etches of Si and SiO₂, and missed our mark. Three of those, all by halogens or their atoms, had a stage for which no path to a stable product was found, and the other five were off by 0.8 eV on average (about 80%). These checks, and any counts of repeated searches, are from calculations in our DFT code, another code. The quickest 26 of 28 steps that were searched afresh in both codes had the same sort of outcome, though in one a search found only a part of the path. Their r²SCAN+rVV10 barriers and other energies differed by a mean 0.018 eV (under 2%), and by at most 0.05 eV but for two reaction energies (0.13 and 0.28 eV), whose searches probably found different products. The other 2 weren't compared. RPBE has no dispersion term, so can put a state that dispersion binds, as it does a large adsorbed molecule, far too high. The methods' agreement is therefore also counted without it."}], "members": [{"member": "Ge(100)-(2×1), with one F on each dimer atom; site 1; (*Ge)₂(*GeF)GeF; bond to *GeF (a dimer bond)", "note": "Its own record lists a doubt.", "r²SCAN+rVV10": -3.52, "HSE06-D3(BJ)": -3.31, "rev-vdW-DF2": -3.15, "RPBE": -2.32, "ωB97M-V on a cluster": -3.39}, {"member": "Si(100)-(2×1), with one F on each dimer atom; site 1; (*Si)₂(*SiF)SiF; bond to *SiF (a dimer bond)", "note": "Its own record lists a doubt.", "r²SCAN+rVV10": -3.81, "HSE06-D3(BJ)": -3.62, "rev-vdW-DF2": -3.41, "RPBE": -2.51, "ωB97M-V on a cluster": -3.76}, {"member": "Si(110), with one F on each top Si atom; site 1; (*Si)(*SiF)₂SiF; bond to *SiF (a chain bond)", "note": "Its own record lists a doubt. A search for the etchant's first reaction there has a record of its own. It's to the lowest product found. The first search's product gives -1.80 eV in r²SCAN+rVV10. The lowest product also has Si49–F82 formed, which its energy includes.", "r²SCAN+rVV10": -2.24, "HSE06-D3(BJ)": -2.04, "rev-vdW-DF2": -1.88, "RPBE": -0.67}, {"member": "amorphous SiO₂ with 1.4 free OH per nm²; site 1; (*O)₃SiF; bond to *O (a back bond)", "note": "Its own record lists a doubt. It's to the lowest product found. The path's own is -0.35 eV in r²SCAN+rVV10. ", "r²SCAN+rVV10": -0.51, "HSE06-D3(BJ)": -0.49, "rev-vdW-DF2": -0.24, "RPBE": 0.27}, {"member": "amorphous SiO₂ with 1.4 free OH per nm²; site 2; (*O)₃SiF; bond to *O (a back bond)", "note": "Its own record lists a doubt. It's to the lowest product found, which is at another bond or site than the path. The path's own is +0.12 eV in r²SCAN+rVV10. ", "r²SCAN+rVV10": -0.6, "HSE06-D3(BJ)": -0.59, "rev-vdW-DF2": -0.38, "RPBE": 0.05}, {"member": "amorphous SiO₂ with 4.1 OH per nm²; site 1; (*O)₃SiF; bond to *O (a back bond)", "note": "Its own record lists a doubt. It counts from a form of the surface 0.25 eV below the prepared one. It's to the lowest product found, which is at another bond or site than the path. The path's own is +0.62 eV in r²SCAN+rVV10. ", "r²SCAN+rVV10": 0.02, "HSE06-D3(BJ)": -0.03, "rev-vdW-DF2": 0.01, "RPBE": 0.39}, {"member": "amorphous SiO₂ with 4.1 OH per nm²; site 3; (*O)₃SiF; bond to *O (a back bond)", "note": "Its own record lists a doubt. It's to the lowest product found, which is at another bond or site than the path. The path's own is +0.38 eV in r²SCAN+rVV10.", "r²SCAN+rVV10": -0.04, "HSE06-D3(BJ)": 0.08, "rev-vdW-DF2": 0.03, "RPBE": 0.77}, {"member": "α-cristobalite SiO₂(101) with 4.9 F per nm²; site 1; (*O)₃SiF; bond to *O (a back bond)", "note": "Its own record lists a doubt. It's to the lowest product found, which is at another bond or site than the path. The path's own is +1.86 eV in r²SCAN+rVV10.", "r²SCAN+rVV10": 1.52, "HSE06-D3(BJ)": 1.71, "rev-vdW-DF2": 1.58, "RPBE": 2.43}, {"member": "α-cristobalite SiO₂(101) with 4.9 NH₂ per nm²; site 1; (*O)₃SiF; bond to *O (a back bond)", "note": "Its own record lists a doubt.", "r²SCAN+rVV10": 1.53, "CCSD(T) on a cluster": 1.8, "HSE06-D3(BJ)": 1.7, "rev-vdW-DF2": 1.59, "RPBE": 2.51, "ωB97M-V on a cluster": 1.69}, {"member": "α-cristobalite SiO₂(101) with 4.9 single silanols per nm²; site 1; (*O)₃SiF; bond to *O (a back bond)", "note": "Its own record lists a doubt. It's to the lowest product found, which is at another bond or site than the path. The path's own is +1.82 eV in r²SCAN+rVV10.", "r²SCAN+rVV10": 1.65, "HSE06-D3(BJ)": 1.82, "rev-vdW-DF2": 1.72, "RPBE": 2.57}, {"member": "α-quartz SiO₂(10-10) with 7.6 vicinal silanols per nm²; site 1; (*O)₃SiF; bond to *O (a back bond)", "note": "Its own record lists a doubt. It's to the lowest product found, which is at another bond or site than the path. The path's own is +2.34 eV in r²SCAN+rVV10.", "r²SCAN+rVV10": 1.63, "HSE06-D3(BJ)": 1.79, "rev-vdW-DF2": 1.66, "RPBE": 2.63}], "agreement": {"margin": 0.03, "all methods but RPBE and ωB97M-V on a cluster and CCSD(T) on a cluster": {"on_each_member's_sign": {"agree": 9, "disagree": 1, "too_close_to_tell": 1}, "on_each_pair's_order": {"agree": 52, "disagree": 1, "too_close_to_tell": 2}}, "all methods": {"on_each_member's_sign": {"agree": 7, "disagree": 3, "too_close_to_tell": 1}, "on_each_pair's_order": {"agree": 52, "disagree": 2, "too_close_to_tell": 1}}, "HSE06-D3(BJ) against r²SCAN+rVV10": {"on_each_member's_sign": {"agree": 9, "disagree": 1, "too_close_to_tell": 1}, "on_each_pair's_order": {"agree": 52, "disagree": 1, "too_close_to_tell": 2}, "mean_difference": 0.126, "mean_absolute_difference_as_percent_of_the_mean_size": 8.7, "mean_absolute_difference_in_changes_between_members_as_percent_of_their_mean_size": 4.3}, "rev-vdW-DF2 against r²SCAN+rVV10": {"on_each_member's_sign": {"agree": 9, "disagree": 0, "too_close_to_tell": 2}, "on_each_pair's_order": {"agree": 52, "disagree": 0, "too_close_to_tell": 3}, "mean_difference": 0.173, "mean_absolute_difference_as_percent_of_the_mean_size": 11.2, "mean_absolute_difference_in_changes_between_members_as_percent_of_their_mean_size": 7.6}, "RPBE against r²SCAN+rVV10": {"on_each_member's_sign": {"agree": 7, "disagree": 3, "too_close_to_tell": 1}, "on_each_pair's_order": {"agree": 52, "disagree": 1, "too_close_to_tell": 2}, "mean_difference": 0.954, "mean_absolute_difference_as_percent_of_the_mean_size": 61.5, "mean_absolute_difference_in_changes_between_members_as_percent_of_their_mean_size": 16.1}, "ωB97M-V on a cluster against r²SCAN+rVV10": {"on_each_member's_sign": {"agree": 3, "disagree": 0}, "on_each_pair's_order": {"agree": 3, "disagree": 0}, "mean_difference": 0.113, "mean_absolute_difference_as_percent_of_the_mean_size": 3.8, "mean_absolute_difference_in_changes_between_members_as_percent_of_their_mean_size": 2.1}}}]}